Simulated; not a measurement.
{"formula": "LuAlO3", "space_group": "Pnma", "property": "surface energy and band edges", "of": {"face": "(0 0 1)", "termination": "2 O, with O at 0.52 Å beneath it as cut"}, "method": {"name": "r²SCAN on a slab, with HSE06 for the band edges that are marked so", "program": "dft", "known_error": "In our tests on ten faces, ionisation energies were on average 0.4 eV off in HSE06 and 0.8 in r²SCAN, and up to 1.1 and 1.7 too low (MgO), and seven faces' affinities 0.3 and 0.4 eV off on average, and up to 0.9 and 1.2; the surface energy is untested."}, "notes": ["The band edges are the crystal's own, and leave out the face's states in the gap.", "The cut breaks 15.4 Lu–O (2.19 to 2.41 Å) and 10.3 Al–O (1.90 Å) bonds per nm², for the two new faces together.", "The slab is bare and stoichiometric. A learned potential (PET-OMat) chose its cut and starting positions, from which r²SCAN relaxed it, with its middle held. A reconstruction may have been missed.", "The remaining notes are on the crystal's structure and ground state.", "The gap in r²SCAN is typically 20 to 30% too narrow, by our tests."], "caution": "Some of these results are doubtful; see the notes after them.", "structure": {"cell": {"a": 5.33, "b": 7.307, "c": 5.094}, "sites": [["Lu", "4c", 0.0632, 0.25, 0.484], ["Al", "4a", 0, 0, 0], ["O", "4c", 0.471, 0.25, 0.5971], ["O", "8d", 0.2007, 0.5504, 0.6992]], "relaxed_in": "r²SCAN", "starting_structure": "a calculated one from the Materials Project", "slab": {"atoms": 80, "thickness_A": 20.4, "surface_cell": {"a": 5.33, "b": 7.31, "gamma": 90.0}}}, "values": {"surface_energy_J_per_m2": 1.9, "ionisation_energy_eV": 6.87, "electron_affinity_eV": 0.1, "ionisation_energy_hse06_eV": 7.56, "electron_affinity_hse06_eV": -0.19, "gap_at_face_eV": 4.07, "filled_surface_states_above_valence_top_eV": 0.5, "empty_surface_states_below_conduction_bottom_eV": 2.21, "tensile_surface_stress_averaged_over_directions_N_per_m": 2.8, "outer_atoms_move_out_from_slab_middle_A": {"O": -0.16}}, "ground_state": {"method": "r²SCAN", "program": "dft", "energy_above_hull_meV_per_atom": 8, "magnetic_order": "none"}, "notes_on_the_results": {"notes": ["The gap is wider than any in our tests, so the band edges may be off by more than in those.", "Another cut of this face gives 1.88 J/m².", "The remaining notes are on the crystal's structure and ground state.", "Learned potentials relaxed some other structures of this formula and put them higher, and DFT didn't calculate them, so one may still be lower."]}, "run_times": {"this_property": ["The learned potential PET-OMat, first guess at the structure, which DFT may not use (20 atoms): 8 s on 4 vCPUs (AMD EPYC).", "The learned potential PET-OMat, screening and relaxations of candidate slabs, 5 runs: from 1.8 min (at most 128 atoms, 1 face) to 8.1 min (at most 128 atoms, 12 faces) on 16 vCPUs, summing to 19 min.", "r²SCAN relaxation in a fixed cell, 8 runs (cell with vacuum): from 21 s (40 atoms, 12 k-points, 5 steps) to 2.0 min (120 atoms, 9 k-points, 6 steps) on 16 vCPUs (AMD EPYC), summing to 6.4 min.", "r²SCAN single point, 6 runs: from 12 s (20 atoms, 4×4×4 k-mesh) to 48 s (40 atoms, 12 k-points, cell with vacuum) on 4 vCPUs (AMD EPYC), summing to 3.1 min.", "r²SCAN single point, 11 runs: from 19 s (80 atoms, 4 k-points, cell with vacuum) to 78 s (60 atoms, 121 k-points, cell with vacuum) on 16 vCPUs (AMD EPYC), summing to 6.5 min.", "r²SCAN single point, 2 runs (20 atoms, 60 k-points): 9 to 33 s each on 4 vCPUs (AMD EPYC).", "r²SCAN single point with band energies, 4 runs (cell with vacuum): from 51 s (60 atoms, 12 k-points, bands at 22 k-points) to 3.1 min (120 atoms, 9 k-points, bands at 20 k-points) on 16 vCPUs (AMD EPYC), summing to 6.8 min.", "r²SCAN single point with band energies, 2 runs (20 atoms, bands at 1 k-point): 5 s (36 k-points) and 8 s (32 k-points) on 4 vCPUs (Intel Xeon 6975P-C).", "HSE06 single point with band energies (20 atoms, 36 k-points, bands at 4 k-points): 19 s on 16 vCPUs (AMD EPYC).", "HSE06 single point, 4 runs (cell with vacuum): from 61 s (40 atoms, 6 k-points) to 2.0 min (60 atoms, 6 k-points) on 16 vCPUs (AMD EPYC), summing to 6.2 min.", "Together these used 12 vCPU-hours.", "These runs were for 5 cuts of its faces together."]}}